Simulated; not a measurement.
{"formula": "RbCuSb2Cl8", "space_group": "P-1", "property": "Mössbauer parameters", "of": {"nucleus": "121Sb"}, "method": {"name": "r²SCAN+rVV10", "program": "dft", "known_error": "In our tests its isomer shifts missed 16 measured ones by 0.5 mm/s on average, and its quadrupole couplings missed 83 measured ones of various elements, three of them Sb's, by 10% in the median."}, "notes": ["The parameters are for atoms at rest. Velocities are for the γ ray of 37.13 keV. The coupling is eQVzz, for the ground level's tabulated quadrupole moment Q of −543 mb (Stone, IAEA, INDC(NDS)-0833, 2021).", "The isomer shift is against InSb, from the density at the nucleus by a straight line that is fitted to the measured shifts of 16 sites. In our tests that line put InSb itself at +0.47 mm/s, and not at zero. How well it ranks similar crystals hasn't been tested.", "Spin–orbit coupling is left out, which can move the gradients at and beside Sb. In our tests it moved some heavy elements' by next to nothing, and Bi's in Bi₂Se₃ by over half.", "The remaining notes are on the crystal's structure and ground state.", "r²SCAN binds monovalent Cu in halides too weakly against divalent Cu and the metal, by 0.3 to 0.5 eV for each Cu atom in our tests against measurement. So it makes the real CuCl, CuBr and CuI unstable, and halides with less Cu too stable.", "r²SCAN+rVV10 puts Cu's and Ag's filled d levels too high, so such a compound's gap is typically 1 to 2 eV too narrow, and can close.", "With spin–orbit coupling a gap in r²SCAN+rVV10 is usually too narrow, so it needn't be nearer the real one than the gap without."], "structure": {"cell": {"a": 6.879, "b": 7.615, "c": 7.826, "alpha": 101.02, "beta": 106.12, "gamma": 110.23}, "sites": [["Rb", "1a", 0, 0, 0], ["Cu", "1f", 0.5, 0, 0.5], ["Sb", "2i", 0.2807, 0.521, 0.729], ["Cl", "2i", -0.0254, 0.3271, 0.8053], ["Cl", "2i", 0.0952, 0.7347, 0.6685], ["Cl", "2i", 0.412, 0.2183, 0.4138], ["Cl", "2i", 0.5017, 0.7458, 0.0489]], "relaxed_in": "r²SCAN+rVV10", "starting_structure": "a calculated one from the Alexandria database"}, "values": {"sites": {"Sb": {"isomer_shift_mm_per_s": -7.17, "quadrupole_coupling_mm_per_s": 8.95, "Vzz_1e21_V_per_m2": -20.4, "asymmetry": 0.38, "Vzz_axis": "at 54° to its shortest bond (to Cl)"}}}, "ground_state": {"method": "r²SCAN+rVV10", "program": "dft", "energy_above_hull_meV_per_atom": 42, "magnetic_order": "none"}, "notes_on_the_results": {"notes": ["By Löwdin's projections, Sb's valence shell holds 1.87 s and 2.02 p electrons, of which the p orbital along the axis of Vzz holds 0.79 electrons, and the two across it 0.61 each on average. These counts move charge from anions to cations, so they compare only between sites with like neighbours, and to about 0.03 electron. In our tests an imbalance of under 0.2 electron followed the gradient poorly. In a few test crystals an s electron was worth about −19 mm/s of shift, and a p electron +1."]}, "run_times": {"this_property": ["r²SCAN+rVV10 single point with electric field gradients (12 atoms, 120 k-points): 41 s on 16 vCPUs (Intel Xeon).", "r²SCAN+rVV10 single point (12 atoms, 120 k-points): 18 s on 16 vCPUs (Intel Xeon).", "Together these used 16 vCPU-minutes."]}}